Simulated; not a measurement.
{"formula": "Ba2Au6ZnSi", "space_group": "Fm-3m", "property": "electric field gradients and quadrupole couplings", "method": {"name": "r²SCAN", "program": "dft", "known_error": "These runs use's own PAW data, which differ from the ground state's."}, "notes": ["The gradients are for atoms at rest. Vzz is the tensor's principal value of largest size. A coupling is the size of eQVzz/h, for the isotope's tabulated quadrupole moment Q (Stone, IAEA, INDC(NDS)-0833, 2021).", "Spin–orbit coupling is left out, which can move the gradients at and beside Au. In our tests it moved some heavy elements' by next to nothing, and Bi's in Bi₂Se₃ by over half."], "structure": {"cell": {"a": 9.924}, "sites": [["Ba", "8c", 0.25, 0.25, 0.25], ["Au", "24e", 0.2537, 0, 0], ["Zn", "4a", 0, 0, 0], ["Si", "4b", 0.5, 0.5, 0.5]], "relaxed_in": "r²SCAN", "starting_structure": "a calculated one from the Alexandria database"}, "values": {"sites": {"Ba": {"Vzz_1e21_V_per_m2": 0.0}, "Au": {"Vzz_1e21_V_per_m2": -31.5, "asymmetry": 0.0, "Vzz_axis": "along ⟨100⟩ (along its bonds to Si and Zn)", "isotope": "197Au", "quadrupole_coupling_size_MHz": 417, "highest_NQR_line_MHz": 208}, "Zn": {"Vzz_1e21_V_per_m2": 0.0}, "Si": {"Vzz_1e21_V_per_m2": 0.0}}}, "ground_state": {"method": "r²SCAN", "program": "dft", "energy_above_hull_meV_per_atom": 106, "magnetic_order": "none"}, "notes_on_the_results": {"notes": ["Among the atoms of Au, Vzz lies along 3 different directions.", "By Löwdin's projections in the DFT code, Au's d orbitals hold 9.73 electrons, and dxy + dx²−y² − (dxz + dyz)/2 − dz² is +0.08, with z along the axis of Vzz. These counts move charge from anions to cations, so they compare only between sites with like neighbours, and to about 0.03 electron. A positive imbalance makes Vzz more positive, but uneven p orbitals, which aren't counted, often outweigh it.", "The gradient at Au is less sure than the known error says. Those of linear gold(I) were 11 to 38% too small, and those of square-planar gold(III) up to 1.9 mm/s off, most of all where the measured one is near zero."]}, "run_times": {"this_property": ["r²SCAN single point with electric field gradients (10 atoms, 12×12×12 k-mesh): 33 s on 4 vCPUs (Intel Xeon).", "r²SCAN single point with electric field gradients on a coarser k-mesh as a check (10 atoms, 9×9×9 k-mesh): 30 s on 4 vCPUs (Intel Xeon).", "r²SCAN single point (10 atoms, 7×7×7 k-mesh): 18 s on 4 vCPUs (Intel Xeon).", "Together these used 5.4 vCPU-minutes."]}}